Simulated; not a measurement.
{"series": "Core levels after a step on several surfaces: SiMe₃Cl dissociates at its bond to Cl", "what_changes": "the surface", "about": "These values are gathered from the members' own records, and the series may have further members that aren't given here. A pair of members is compared in the methods that have both. The methods disagree on it if two put it in opposite orders, each by more than any stated margin, and it's otherwise too close to tell if one is within that margin. Signs are counted likewise. A percentage is null where the mean size is within the margin. Agreement between methods doesn't show that they're right.", "quantities": [{"quantity": "Si 2p3/2 binding energy from the clean face's vacuum level, in eV", "methods_and_checks": ["Plane-wave PAW DFT in VASP 6.6.1, as the difference of total energies with and without a core hole, corrected on a surface for the hole's periodic images. Each functional takes the same structure, which r²SCAN+rVV10 in our DFT code relaxed, mostly from a learned potential's proposal. Each element's binding energies are tied to one measured line, so the functionals' agreement on their size shows little, and it's their changes between members that test them. The runs have a frozen core, and on our test molecules r²SCAN's 2p shifts of Al, Si, P and S were on average 6 to 7% larger than all-electron PySCF's, by up to 0.6 eV, and some metals' were off by as large a share or more. A small shift whose initial- and final-state parts nearly cancel can be off by a larger one. A member with unlike atoms of an element gives the sort that its note names. Unless the quantity names an element, that atom can be of another element from one member to the next, as the one that binds comes first. Outside metals each face has its own zero, its vacuum level, so a change of binding energy between faces includes that of their potentials, and spectra wouldn't show it as it stands. Members can differ in their site and coverage, and their own records have the known errors."], "members": [{"member": "bare Si(100), with buckled dimers (p(2×2))", "note": "2p3/2 of Si in C3H9Si, bonded to 3 C, and to Si of the surface; its sort is unchecked against measurements", "r²SCAN": 104.82, "HSE06": 104.83, "PBEsol": 104.82}, {"member": "bare monoclinic HfO₂(-111)", "note": "2p3/2 of Si in C3H9Si, bonded to 3 C, and to O of the surface; its sort is unchecked against measurements", "r²SCAN": 105.79, "HSE06": 105.82, "PBEsol": 105.76}, {"member": "bare α-Al₂O₃(0001)", "note": "2p3/2 of Si in C3H9Si, bonded to 3 C, and to O of the surface; its own record has a doubt; its sort is unchecked against measurements", "r²SCAN": 105.92, "HSE06": 105.92, "PBEsol": 105.9}], "agreement": {"margin": 0.1, "all methods": {"on_each_member's_sign": {"agree": 3, "disagree": 0}, "on_each_pair's_order": {"agree": 2, "disagree": 0, "too_close_to_tell": 1}}, "HSE06 against r²SCAN": {"on_each_member's_sign": {"agree": 3, "disagree": 0}, "on_each_pair's_order": {"agree": 2, "disagree": 0, "too_close_to_tell": 1}, "mean_difference": 0.0133, "mean_absolute_difference_as_percent_of_the_mean_size": 0.0, "mean_absolute_difference_in_changes_between_members_as_percent_of_their_mean_size": 2.7}, "PBEsol against r²SCAN": {"on_each_member's_sign": {"agree": 3, "disagree": 0}, "on_each_pair's_order": {"agree": 3, "disagree": 0}, "mean_difference": -0.0167, "mean_absolute_difference_as_percent_of_the_mean_size": 0.0, "mean_absolute_difference_in_changes_between_members_as_percent_of_their_mean_size": 2.7}}}, {"quantity": "Cl 2p3/2 binding energy from the clean face's vacuum level, in eV", "methods_and_checks": ["Plane-wave PAW DFT in VASP 6.6.1, as the difference of total energies with and without a core hole, corrected on a surface for the hole's periodic images. Each functional takes the same structure, which r²SCAN+rVV10 in our DFT code relaxed, mostly from a learned potential's proposal. Each element's binding energies are tied to one measured line, so the functionals' agreement on their size shows little, and it's their changes between members that test them. The runs have a frozen core, and on our test molecules r²SCAN's 2p shifts of Al, Si, P and S were on average 6 to 7% larger than all-electron PySCF's, by up to 0.6 eV, and some metals' were off by as large a share or more. A small shift whose initial- and final-state parts nearly cancel can be off by a larger one. A member with unlike atoms of an element gives the sort that its note names. Unless the quantity names an element, that atom can be of another element from one member to the next, as the one that binds comes first. Outside metals each face has its own zero, its vacuum level, so a change of binding energy between faces includes that of their potentials, and spectra wouldn't show it as it stands. Members can differ in their site and coverage, and their own records have the known errors."], "members": [{"member": "bare Si(100), with buckled dimers (p(2×2))", "note": "2p3/2 of Cl, bonded to Si of the surface; its sort is unchecked against measurements", "r²SCAN": 204.06, "HSE06": 203.99, "PBEsol": 204.0}, {"member": "bare monoclinic HfO₂(-111)", "note": "2p3/2 of Cl, bonded to Hf of the surface; its sort is unchecked against measurements", "r²SCAN": 202.73, "HSE06": 202.72, "PBEsol": 202.82}, {"member": "bare α-Al₂O₃(0001)", "note": "2p3/2 of Cl, bonded to Al of the surface; its own record has a doubt; its sort is unchecked against measurements", "r²SCAN": 203.03, "HSE06": 202.99, "PBEsol": 203.11}], "agreement": {"margin": 0.1, "all methods": {"on_each_member's_sign": {"agree": 3, "disagree": 0}, "on_each_pair's_order": {"agree": 3, "disagree": 0}}, "HSE06 against r²SCAN": {"on_each_member's_sign": {"agree": 3, "disagree": 0}, "on_each_pair's_order": {"agree": 3, "disagree": 0}, "mean_difference": -0.04, "mean_absolute_difference_as_percent_of_the_mean_size": 0.0, "mean_absolute_difference_in_changes_between_members_as_percent_of_their_mean_size": 4.5}, "PBEsol against r²SCAN": {"on_each_member's_sign": {"agree": 3, "disagree": 0}, "on_each_pair's_order": {"agree": 3, "disagree": 0}, "mean_difference": 0.0367, "mean_absolute_difference_as_percent_of_the_mean_size": 0.0, "mean_absolute_difference_in_changes_between_members_as_percent_of_their_mean_size": 11.3}}}, {"quantity": "C 1s binding energy from the clean face's vacuum level, in eV", "methods_and_checks": ["Plane-wave PAW DFT in VASP 6.6.1, as the difference of total energies with and without a core hole, corrected on a surface for the hole's periodic images. Each functional takes the same structure, which r²SCAN+rVV10 in our DFT code relaxed, mostly from a learned potential's proposal. Each element's binding energies are tied to one measured line, so the functionals' agreement on their size shows little, and it's their changes between members that test them. The runs have a frozen core, and on our test molecules r²SCAN's 2p shifts of Al, Si, P and S were on average 6 to 7% larger than all-electron PySCF's, by up to 0.6 eV, and some metals' were off by as large a share or more. A small shift whose initial- and final-state parts nearly cancel can be off by a larger one. A member with unlike atoms of an element gives the sort that its note names. Unless the quantity names an element, that atom can be of another element from one member to the next, as the one that binds comes first. Outside metals each face has its own zero, its vacuum level, so a change of binding energy between faces includes that of their potentials, and spectra wouldn't show it as it stands. Members can differ in their site and coverage, and their own records have the known errors."], "members": [{"member": "bare Si(100), with buckled dimers (p(2×2))", "note": "1s of C in C3H9Si, bonded to 3 H and Si; its sort is unchecked against measurements", "r²SCAN": 289.0, "HSE06": 289.0, "PBEsol": 289.0}, {"member": "bare monoclinic HfO₂(-111)", "note": "1s of C in C3H9Si, bonded to 3 H and Si; its sort is unchecked against measurements", "r²SCAN": 289.08, "HSE06": 289.12, "PBEsol": 289.12}, {"member": "bare α-Al₂O₃(0001)", "note": "1s of C in C3H9Si, bonded to 3 H and Si; the mean of 2 at 288.36 and 1 at 289.51 in r²SCAN; its own record has a doubt; its sort is unchecked against measurements", "r²SCAN": 288.74, "HSE06": 288.74, "PBEsol": 288.81}], "agreement": {"margin": 0.1, "all methods": {"on_each_member's_sign": {"agree": 3, "disagree": 0}, "on_each_pair's_order": {"agree": 2, "disagree": 0, "too_close_to_tell": 1}}, "HSE06 against r²SCAN": {"on_each_member's_sign": {"agree": 3, "disagree": 0}, "on_each_pair's_order": {"agree": 2, "disagree": 0, "too_close_to_tell": 1}, "mean_difference": 0.0133, "mean_absolute_difference_as_percent_of_the_mean_size": 0.0, "mean_absolute_difference_in_changes_between_members_as_percent_of_their_mean_size": 11.8}, "PBEsol against r²SCAN": {"on_each_member's_sign": {"agree": 3, "disagree": 0}, "on_each_pair's_order": {"agree": 2, "disagree": 0, "too_close_to_tell": 1}, "mean_difference": 0.0367, "mean_absolute_difference_as_percent_of_the_mean_size": 0.0, "mean_absolute_difference_in_changes_between_members_as_percent_of_their_mean_size": 20.6}}}, {"quantity": "shift from the substrate's own line, of a surface atom that the species has changed, in eV", "methods_and_checks": ["Plane-wave PAW DFT in VASP 6.6.1, as the difference of total energies with and without a core hole, corrected on a surface for the hole's periodic images. Each functional takes the same structure, which r²SCAN+rVV10 in our DFT code relaxed, mostly from a learned potential's proposal. Each element's binding energies are tied to one measured line, so the functionals' agreement on their size shows little, and it's their changes between members that test them. The runs have a frozen core, and on our test molecules r²SCAN's 2p shifts of Al, Si, P and S were on average 6 to 7% larger than all-electron PySCF's, by up to 0.6 eV, and some metals' were off by as large a share or more. A small shift whose initial- and final-state parts nearly cancel can be off by a larger one. A member with unlike atoms of an element gives the sort that its note names. Unless the quantity names an element, that atom can be of another element from one member to the next, as the one that binds comes first. Outside metals each face has its own zero, its vacuum level, so a change of binding energy between faces includes that of their potentials, and spectra wouldn't show it as it stands. Members can differ in their site and coverage, and their own records have the known errors."], "members": [{"member": "bare Si(100), with buckled dimers (p(2×2))", "note": "2p3/2 of surface Si bonded to 3 Si, and to Cl of the species; its sort is unchecked against measurements", "r²SCAN": 0.81, "HSE06": 0.82, "PBEsol": 0.74}, {"member": "bare TiN(100)", "note": "2p3/2 of surface Ti bonded to 5 N, and to Cl of the species; its sort is unchecked against measurements", "r²SCAN": 0.43, "RPBE": 0.36, "PBEsol": 0.35}, {"member": "bare monoclinic HfO₂(-111)", "note": "4f7/2 of surface Hf bonded to 6 O, and to Cl of the species; its sort is unchecked against measurements", "r²SCAN": 0.18, "HSE06": 0.19, "PBEsol": 0.15}, {"member": "bare α-Al₂O₃(0001)", "note": "1s of surface O bonded to 3 Al, and to Si of the species; its own record has a doubt; its sort is unchecked against measurements", "r²SCAN": 1.49, "HSE06": 1.5, "PBEsol": 1.42}], "agreement": {"margin": 0.1, "all methods": {"on_each_member's_sign": {"agree": 4, "disagree": 0}, "on_each_pair's_order": {"agree": 6, "disagree": 0}}, "PBEsol against r²SCAN": {"on_each_member's_sign": {"agree": 4, "disagree": 0}, "on_each_pair's_order": {"agree": 6, "disagree": 0}, "mean_difference": -0.0625, "mean_absolute_difference_as_percent_of_the_mean_size": 8.6, "mean_absolute_difference_in_changes_between_members_as_percent_of_their_mean_size": 3.5}, "HSE06 against r²SCAN": {"on_each_member's_sign": {"agree": 3, "disagree": 0}, "on_each_pair's_order": {"agree": 3, "disagree": 0}, "mean_difference": 0.01, "mean_absolute_difference_as_percent_of_the_mean_size": 1.2, "mean_absolute_difference_in_changes_between_members_as_percent_of_their_mean_size": 0.0}}}]}